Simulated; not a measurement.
{"formula": "CdO", "space_group": "Fm-3m", "property": "a structure, formation energy and energy above competing phases from up to four learned potentials", "method": {"name": "a look by learned potentials, starting from the crystal as relaxed in r²SCAN", "program": "UPET 0.3.1; MACE 0.3.16; ASE 3.30", "run_in": "the learned potential PET-MAD", "as_run": ["Learned potentials relaxed the crystal again, with its symmetry kept, so the structure and all values here come from their relaxations and not from DFT's. They give no moments and no gap. This is PET-MAD's structure."], "in_general": "Up to four learned potentials, and not DFT, relax the crystal, its elements and its likeliest competing phases: PET-MAD 1.6 and PET-OMATPES, which learned r²SCAN, and PET-OMat and MACE-MPA-0, which learned PBE. The first that suits it gives the values. None has dispersion or tells magnetic orders apart. For nine in ten dense, nonmagnetic crystals, volume was within 1% of r²SCAN's, and energy above competing phases within 25 meV per atom. ASE relaxes each structure, and our own scripts compare their energies. A gas is taken as a solid, with a fixed correction to r²SCAN's gas in the potentials that learned that functional."}, "notes": ["potential | learned from | space group | volume (Å³ per atom) | formation energy (eV per atom) | height above the lowest mixture (meV per atom) | height above the formula's lowest other listed structure (meV per atom)", "Fixed settings of the potentials' relaxations of a crystal and its competing phases, unless a run says otherwise: BFGS moves the atoms and the cell together, in steps of up to 0.15 Å, until the forces are under 0.003 eV/Å or ten energies in a row lie within 0.04 meV per atom. It stops after 300 steps, or fewer in a cell of over 20 atoms, and has then settled only if its energy moved by under 2 meV per atom in the last fifth of those steps."], "values": {"volume_in_a_learned_potential_at_its_own_relaxed_structure_in_Å³_per_atom": 13.01, "formation_energy_in_a_learned_potential_at_its_own_relaxed_structures_in_eV_per_atom": -1.275, "energy_above_competing_phases_in_a_learned_potential_at_its_own_relaxed_structures_in_meV_per_atom": -332}, "structure": {"cell": {"a": 4.706}, "sites": [["Cd", "4a", 0, 0, 0], ["O", "4b", 0.5, 0.5, 0.5]], "relaxed_in": "r²SCAN", "starting_structure": "a measured one from the Crystallography Open Database"}, "notes_on_the_results": {"notes": ["Learned potentials relaxed the crystal again, with its symmetry kept, so the structure and all values here come from their relaxations and not from DFT's. They give no moments and no gap. This is PET-MAD's structure.", "Relaxed CdO: space group Fm-3m, 2 atoms in the primitive cell, 13.01 Å³ per atom, 8.19 g/cm³", "{\"group\": \"Fm-3m\", \"cell\": {\"a\": 4.704}, \"sites\": [[\"Cd\", \"4a\", 0, 0, 0], [\"O\", \"4b\", 0.5, 0.5, 0.5]]}", "Neighbours: Cd has 6 O at 2.35 Å [CdO₆ octahedron]. O has 6 Cd at 2.35 Å. The shortest Cd–Cd distance is 3.33 Å.", "PET-MAD | r²SCAN | Fm-3m | 13.01 | −1.275 | −332 | −47", "PET-OMATPES | r²SCAN | Fm-3m | 13.15 | −1.225 | −330 | −51", "PET-OMat | PBE | Fm-3m | 13.69 | −1.013 | −271 | 0", "MACE-MPA-0 | PBE | Fm-3m | 13.59 | −0.979 | −278 | −9", "Each potential's energies are on its own scale. It relaxed the elements too, and the listed phases that were likeliest to compete: 2 compounds of other formulas and 2 other structures of this formula. In PET-MAD the energy above these competing phases is −332 meV per atom, which is the height above the mixture.", "In each potential, the lowest mixture is 70% Cd₄O₃ (from Alexandria, space group R-3m) and 30% CdO₂ (from the Materials Project, space group Pa-3), by atoms. In each potential, the formula's lowest other listed structure is CdO (structure by analogy, space group P6_3/mmc, relaxed from Cmcm).", "Relaxing the crystal took 2 steps in PET-MAD, 2 steps in PET-OMATPES (from PET-MAD's result), 3 steps in PET-OMat and 3 steps in MACE-MPA-0."]}, "run_times": {"this_calculation": ["The learned potentials MACE-MPA-0, PET-MAD, PET-OMat and PET-OMATPES, relaxation in each, 9 runs: from 15 s (2 atoms) to 48 s (8 atoms) on 4 vCPUs (AMD EPYC), summing to 3.8 min."]}}